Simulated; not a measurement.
{"property": "migration barrier of a dopant or an impurity", "host": "ZnO", "host_structure": "wurtzite", "guest": "Na", "defect": "interstitial Na", "charge": 1, "unpaired_electrons": 0, "choice_of_charge": "Only this charge was tried. It needn't be the stable one at a given Fermi level.", "definition": "The highest point of the lowest path that was found on which the guest can travel without end in at least one direction, counted from the defect's lowest form (a form is a relaxed local minimum), at a fixed charge and spin. As for diffusion in equilibrium, the path needn't pass through that form, though a guest that starts there has to get out of it first. The guest may take a host atom's site while that atom stays beside it (within 3.3 Å for the lowest form, unless the path has a lower one, and about 4.7 Å on the way, or 0.3 Å more in the larger cell). It leaves out the energy to form the defect, and any trapping at others.", "method": "Plane-wave PAW DFT in our DFT code, on the host's r²SCAN lattice, with the supercell fixed and all atoms free. Forms were relaxed from many starts and joined by climbing-image elastic bands, in r²SCAN at 420 eV, in 96 sites with one mean-value k-point. The search then went on from its low forms and hops in 300 sites with one mean-value k-point. In all it took 79 relaxations and 52 bands in r²SCAN. r²SCAN's barrier is from single points on the deciding structures, at 520 eV with 2×2×2 k-points. HSE06's adds to each of those the change from r²SCAN to HSE06 in the 96-site cell, where both relaxed the forms and the bands. HSE06 had no search of its own. The barrier has no spin polarisation. Single points at 420 eV, with the searches' k-points, then tested the lowest form and the highest saddle against r²SCAN's triplet and, if that lay under 2.5 eV above, against a start with opposite spins. Warnings about magnetism can come from those. A charged cell has a uniform background, and no correction, which would nearly cancel in a barrier. There is no zero-point, thermal, spin–orbit or added dispersion term.", "known_errors": "Against measured barriers of interstitials, r²SCAN missed 13 in covalent semiconductors, mostly silicon, by 0.11 eV on average (at worst 0.75 too low); 5 of H, Li and He in TiO₂, SnO₂ and In₂O₃ by 0.42 eV on average (at worst 1.15 too low); and 10 loosely measured ones, most in nitrides, by 0.43 eV on average (at worst 1.15 too low). HSE06 did about as well. None was of a halogen or in HfO₂, ZrO₂ or Al₂O₃, and a measured barrier can include trapping or be along a harder direction. The search can miss a lower form or path. A second one, with other random starts and twice the effort, moved 3 of 97 barriers by over 0.1 eV. VASP, on the same structures, came within 0.02 eV of 18 r²SCAN barriers of closed-shell defects in hosts with a gap, on average, and 0.11 at worst.", "migration_barrier_eV": {"r2SCAN": 0.94, "HSE06": 0.97}, "r2SCAN_barrier_is_for_travel": "within the (0 0 1) plane", "directions": {"about": "These are r²SCAN's as relaxed, and those by extent count from form A. Directions and planes are in the conventional cell, and stand for their equivalents, which together may span more dimensions than one path does. All but the lowest had a lighter search, and so are upper bounds.", "r2SCAN_barriers_by_extent_of_travel_eV": {"within the (0 0 1) plane": 0.94, "in all three dimensions": 1.05}}, "path": {"about": "Structures and energies here are r²SCAN's as relaxed, before the final single points, and energies count from form A. A letter stands for all of a form's copies by symmetry, and a hop may be taken either way. Up to five of the lowest forms are listed, with those on the path. Other atoms than those named may lie well off their sites.", "forms": {"A": {"r2SCAN_energy_eV": 0.0, "is": "Na between the sites. Nearest to the guest are 6 O at 2.15 to 2.33 Å, 3 Zn at 2.35 Å and at least 3 Zn at 2.65 Å."}, "B": {"r2SCAN_energy_eV": 0.78, "is": "Na 0.6 Å from a site of Zn, with a displaced Zn atom 2.4 Å from it. Nearest to the guest are 3 O at 2.04 to 2.22 Å, 1 Zn at 2.40 Å and 1 O at 2.52 Å."}, "C": {"r2SCAN_energy_eV": 1.06, "is": "Na 0.3 Å from a site of Zn, with a displaced Zn atom 2.6 Å from it. Nearest to the guest are 2 O at 2.12 Å, 2 O at 2.34 Å and 1 Zn at 2.58 Å."}}, "hops": [{"hop": 1, "between": ["A", "A"], "largest_moves": "Na by 3.2 Å", "r2SCAN_energies_along_it_eV": [0.0, 0.15, 0.5, 0.94, 0.43, 0.16, 0.0], "is_the_highest": true}], "a_sequence_of_hops_that_repeats": [1], "at_the_highest_saddle": "Nearest to the guest are 2 O at 2.03 to 2.22 Å and 1 Zn at 2.28 Å."}, "r2SCAN_as_relaxed_by_sites_in_the_supercell_eV": {"96": 0.78, "300": 0.94, "96, for the larger cell's form and saddle": 0.78}, "structures": {"about": "The cells are the host's r²SCAN ones. The atoms are those within 4.5 Å of the guest, in Å from it, as r²SCAN relaxed them. The saddle needn't lie beside the lowest form.", "space_group": "P6_3mc (186)", "conventional_cell_ang": [[3.235, 0.0, 0.0], [-1.618, 2.802, 0.0], [0.0, 0.0, 5.211]], "supercell_ang": [[0.0, 0.0, -15.634], [8.088, -14.008, 0.0], [-8.088, -14.008, 0.0]], "lowest_form": ["Na 0.00 0.00 0.00", "O -1.62 -0.94 1.06", "O 1.62 -0.94 1.06", "O 0.00 1.87 1.06", "O 0.00 -1.81 -1.46", "O -1.57 0.91 -1.46", "O 1.57 0.91 -1.46", "Zn -1.84 -1.06 -1.01", "Zn 1.84 -1.06 -1.01", "Zn 0.00 2.12 -1.01", "Zn 0.00 -1.95 1.79", "Zn 1.69 0.97 1.79", "Zn -1.69 0.97 1.79", "Zn 0.00 -3.72 -0.88", "Zn -3.23 1.86 -0.88", "Zn 3.23 1.86 -0.88", "O 0.00 -3.76 1.09", "O 3.25 1.88 1.09", "O -3.25 1.88 1.09", "Zn 0.00 -1.87 -3.47", "Zn 1.62 0.94 -3.47", "Zn -1.62 0.94 -3.47", "Zn 3.24 -1.87 1.73", "Zn -3.24 -1.87 1.73", "Zn 0.00 3.74 1.73", "O 0.00 -1.87 3.73", "O -1.62 0.93 3.73", "O 1.62 0.93 3.73", "O -3.38 -1.95 -1.58", "O 3.38 -1.95 -1.58", "O 0.00 3.90 -1.58", "O 1.63 -0.94 -4.07", "O -1.63 -0.94 -4.07", "O 0.00 1.88 -4.07"], "highest_saddle": ["Na 0.00 0.00 0.00", "O 0.36 0.21 1.98", "O -1.25 -0.72 -1.70", "Zn 0.42 0.24 -2.23", "Zn -1.38 -0.80 2.06", "O 1.98 -0.73 -1.63", "O 0.36 2.08 -1.63", "Zn 0.39 2.17 1.93", "Zn 2.07 -0.75 1.93", "O -2.78 0.19 1.06", "O -1.23 -2.50 1.06", "Zn -1.26 -2.58 -0.94", "Zn -2.87 0.20 -0.94", "Zn 1.99 -2.58 -0.91", "Zn -1.24 3.01 -0.91", "O -1.20 2.98 1.07", "O 1.98 -2.53 1.07", "Zn 3.58 0.21 -0.90", "Zn 1.97 2.99 -0.90", "O 3.57 0.20 1.08", "O 1.96 2.99 1.08", "O 0.37 -3.50 -1.54", "O -2.85 2.07 -1.54", "Zn -2.84 2.07 1.71", "Zn 0.37 -3.49 1.71", "Zn -1.41 -0.82 -3.74", "O 0.38 0.22 -4.18", "O -1.34 -0.77 3.97", "Zn 0.39 0.23 4.24", "Zn 0.37 2.31 -3.71", "Zn 2.18 -0.84 -3.71", "O 3.58 2.07 -1.53", "O 2.09 -0.77 3.89", "O 0.38 2.20 3.89", "Zn 3.60 2.08 1.72"]}, "warnings_in_any_run_including_those_set_aside": {"cutoff_below_recommended": "The cutoff of 420 eV is below the recommended 500 eV.", "neb_end_point": "The last end point is at least 0.676 eV higher than another geometry on the same side of the energy maximum, so the barrier from this end point is underestimated.", "lost_moment": "An atom or the cell lost its initial magnetic moment."}, "run_times": ["a first look at one charge, with several r²SCAN relaxations side by side, in our DFT code (97 atoms): 147 s on 16 vCPUs (AMD EPYC).", "a stretch of the search, which is many r²SCAN relaxations and elastic bands, in our DFT code, 4 runs (97 to 301 atoms): 1,260 to 6,277 s each on 16 vCPUs (AMD EPYC).", "r²SCAN single point, in our DFT code, 2 runs (97 atoms): 21 to 24 s each on 16 vCPUs (AMD EPYC).", "r²SCAN single point, at the higher cutoff and on the finer mesh, in our DFT code, 4 runs (301 atoms): 429 to 620 s each on 16 vCPUs (AMD EPYC).", "relaxations in r²SCAN and then in HSE06, in our DFT code (97 atoms): 101 s on 16 vCPUs (AMD EPYC).", "elastic bands in r²SCAN and then in HSE06, with their ends' relaxations, in our DFT code, 3 runs (97 atoms): 448 to 558 s each on 16 vCPUs (AMD EPYC).", "HSE06 single point, in our DFT code (97 atoms): 66 s on 16 vCPUs (AMD EPYC).", "r²SCAN single points that test a closed shell against spin-polarised states, in our DFT code (301 atoms): 917 s on 16 vCPUs (AMD EPYC).", "r²SCAN and HSE06 single points that test a closed shell against spin-polarised states, in our DFT code, 2 runs (97 atoms): 363 to 416 s each on 16 vCPUs (AMD EPYC)."]}